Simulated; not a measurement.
{"formula": "Ag2Al2TeSe3", "space_group": "C2", "property": "point defect", "of": {"defect": "N on Te's site"}, "method": {"name": "HSE06 supercell at one k-point, with the atoms held where r²SCAN+rVV10 left them after a search in PBEsol, and corrected for its size", "program": "VASP 6.6.1, with our DFT code for the band gap and the permittivities, and pydefect 0.10.1 for the correction"}, "notes": ["Charges from +1 to −1 were calculated, in a supercell of 48 atoms whose images lie 11.1 Å apart. There, at one mean-value k-point, away from Γ, VASP relaxed eight defect structures with PBEsol, and then, with r²SCAN+rVV10, the best at each charge that the defect held. A relaxation stops, often at its first step in the second functional, once it is predicted to gain under 4 meV more in the first or 8 meV in the second, and that gain is counted. One that runs out of steps may have up to 50 meV left. The size correction (after Kumagai and Oba) uses a static permittivity of 8.4 to 8.9 by axis.", "Only the nearest neighbours are listed, so longer bonds may be left out.", "A shallow level's depth isn't the hybrid's own, since the model takes its mass and permittivity from the study in r²SCAN.", "The remaining notes are on the crystal's structure and ground state.", "r²SCAN+rVV10 puts Cu's and Ag's filled d levels too high, so such a compound's gap is typically 0.6 to 1.1 eV too narrow, and can close."], "caution": "Some of these results are doubtful; see the notes after them.", "structure": {"cell": {"a": 12.573, "b": 6.013, "c": 6.137, "beta": 117.71}, "sites": [["Ag", "4c", 0.133, 0, 0.873], ["Al", "4c", 0.129, 0.5251, 0.3892], ["Te", "2a", 0, 0.2886, 0], ["Se", "2b", 0, 0.7369, 0.5], ["Se", "4c", 0.2495, 0.2697, 0.7107]], "relaxed_in": "r²SCAN+rVV10", "starting_structure": "a calculated one from the Open Quantum Materials Database"}, "values": {"host_band_gap_eV": 2.19, "stable_charges": [0, -1], "transition_levels": [{"charges": "0/-1", "above_valence_band_eV": 0.09, "below_conduction_band_eV": 2.1, "kind": "shallow acceptor"}]}, "ground_state": {"method": "r²SCAN+rVV10", "program": "our DFT code", "energy_above_hull_meV_per_atom": 29, "magnetic_order": "none"}, "notes_on_the_results": {"notes": ["VASP then ran HSE06 on two of the defect's structures and on the perfect cell, with the atoms held. Those are the states that were stable in r²SCAN or might become so, and the hybrid hasn't tested any other charge. The valence-band top is the perfect cell's highest level, moved by r²SCAN's step from its k-point to the true top, and the gap of 2.2 eV is HSE06's by our DFT code. These values leave out spin–orbit coupling, which narrows the ground state's gap by 0.06 eV.", "As the Fermi level rises through the gap, the defect's charge goes from 0 to −1. (0/−1) is shallow: no deeper state of its hole was found, and a hydrogen-like model with a calculated band mass of 0.5 free-electron masses binds it by roughly 0.09 eV. No positive state was found to be stable in the gap.", "Counting from the valence-band top, the study from r²SCAN+rVV10's energies, in the same gap, has (0/−1) shallow, about 0.09 eV from the valence-band top by a hydrogen-like model.", "At a charge of −1, it has 2 Al at 1.81 Å and 2 Ag at 2.30 Å, where Te had 2 Al at 2.60 Å and 2 Ag at 2.76 Å, and lies 0.5 Å off the site, and 2 Ag atoms have moved 0.8 Å towards the defect's site.", "In HSE06 some of the charge is in a band at a charge of 0, so that state is left out.", "These further numbers aren't settled. A state at a charge of 0 isn't counted, since some of the charge is in a band. If it is counted, then by HSE06's own states, at 0 and −1, (0/−1) lies 0.19 eV above the valence-band top. The energy of so spread a hole depends on the cell. At its one k-point, the perfect crystal's highest filled level lies 0.15 eV below the valence-band top, and the hole gains up to 0.11 eV by exchange with itself."], "on_the_method": {"known_error": "Only two deep acceptors' levels were checked, which were 0.06 and 0.13 eV deeper than measured."}}, "run_times": {"this_property": ["Our DFT code, r²SCAN single point, 2 runs (8 atoms): 8 s (50 k-points) and 30 s (200 k-points) on 4 vCPUs.", "Our DFT code, r²SCAN single point with band energies, 2 runs (8 atoms, 50 k-points): 9 s (bands at 5 k-points) and 18 s (bands at 106 k-points) on 4 vCPUs (AMD EPYC).", "Our DFT code, HSE06 single point with band energies (8 atoms, 50 k-points, bands at 3 k-points): 92 s on 16 vCPUs (AMD EPYC).", "Our DFT code, r²SCAN single point with band energies (8 atoms, 5×5×5 k-mesh, bands at 4 k-points): 18 s on 4 vCPUs (AMD EPYC).", "Our DFT code, r²SCAN DFPT Γ-point phonons, permittivity and Born charges with their ground state (8 atoms, 75 k-points, 7×7×7 k-mesh for the density and further k-points of its own for the field's response): 78 s on 16 vCPUs (AMD EPYC).", "pydefect, finite-size charge corrections, 9 runs: 3 to 4 s each on 4 vCPUs (AMD EPYC), summing to 30 s.", "Its runs, timed or not, include those on the perfect crystal, and the semilocal search for the defect's structures."]}}